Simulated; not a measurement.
{"material": "an amorphous solid of 25.0% Na₂O, 75.0% SiO₂ by moles", "nominal_atomic_percent": {"Na": 16.67, "O": 58.33, "Si": 25.0}, "how_its_cells_were_made": "The learned potential PET-MAD-S 1.6 cooled 6 melts of about 96 atoms (starting temperature 3500 to 4200 K) at 77 to 93 K/ps, with its pressure corrected to DFT's, to 45% of their starting temperature, and then to 300 K in a few ps. VASP, in r²SCAN+rVV10 without spin, then relaxed each glass's atoms and volume at 0 K. Springs kept the hot anions from pairing. So fast a quench leaves more disorder than a real glass has, and the composition may really crystallise or unmix.", "cell": "Number 4 of 6. One cell's values scatter about the glass's.", "atoms_in_the_cell": {"Na": 16, "O": 56, "Si": 24}, "structure": {"method": "A learned potential's quench, last relaxed in r²SCAN+rVV10 by our DFT code.", "cubic_cell_side_angstrom": 10.994, "positions_angstrom": {"Na": [[8.16, 10.06, 0.24], [10.61, 2.73, 3.3], [8.23, 6.5, 10.51], [4.21, 7.91, 6.58], [10.19, 8.71, 8.6], [1.05, 8.58, 5.25], [3.19, 3.23, 4.63], [5.87, 6.15, 4.32], [6.8, 9.3, 3.1], [10.38, 2.91, 6.18], [3.49, 9.99, 4.12], [2.16, 5.09, 7.44], [5.01, 5.38, 9.8], [9.27, 6.98, 5.2], [0.09, 10.42, 1.91], [5.8, 7.67, 0.34]], "O": [[5.33, 0.84, 2.27], [0.61, 10.77, 8.37], [3.82, 5.44, 3.35], [5.95, 9.8, 0.82], [5.43, 9.47, 5.04], [3.98, 4.31, 6.4], [8.86, 10.97, 7.59], [7.15, 4.17, 10.38], [10.0, 7.24, 2.72], [1.71, 0.3, 10.65], [2.02, 10.82, 6.16], [1.27, 2.06, 4.79], [4.68, 3.28, 2.57], [3.51, 6.68, 8.6], [10.77, 5.15, 6.9], [3.09, 0.7, 8.46], [6.61, 2.09, 4.08], [7.61, 7.14, 3.65], [8.22, 5.4, 1.62], [1.11, 7.45, 9.41], [6.03, 3.99, 8.12], [1.35, 4.8, 9.85], [8.93, 3.55, 4.46], [7.9, 2.1, 6.36], [10.41, 0.43, 5.54], [9.34, 3.51, 0.35], [0.14, 6.25, 0.62], [3.4, 10.17, 1.65], [1.4, 6.37, 3.0], [2.66, 9.11, 8.07], [2.98, 7.58, 4.78], [1.2, 8.49, 1.49], [8.41, 6.46, 7.29], [3.19, 8.45, 10.64], [6.31, 0.11, 7.06], [8.72, 4.02, 8.23], [2.8, 2.71, 10.11], [10.14, 8.88, 6.36], [9.99, 6.04, 9.29], [1.22, 10.43, 3.82], [10.32, 9.97, 10.54], [7.1, 2.85, 1.63], [8.04, 7.97, 1.12], [6.85, 8.57, 7.09], [6.53, 4.19, 5.51], [6.6, 6.98, 9.22], [10.01, 1.29, 1.64], [4.35, 0.75, 10.8], [0.81, 3.07, 0.87], [5.4, 5.5, 1.11], [5.81, 6.24, 6.76], [3.55, 7.66, 2.16], [2.94, 4.57, 0.99], [7.39, 1.85, 8.89], [10.57, 1.63, 9.99], [8.03, 10.12, 5.29]], "Si": [[7.9, 4.01, 0.85], [2.8, 8.73, 1.2], [4.82, 10.84, 1.08], [0.43, 6.12, 10.04], [4.3, 4.74, 1.91], [0.41, 7.1, 1.96], [6.58, 9.81, 6.06], [2.69, 7.88, 9.18], [9.53, 5.38, 7.83], [2.93, 6.8, 3.43], [5.96, 2.28, 2.62], [8.38, 6.95, 2.28], [7.58, 3.01, 5.04], [7.59, 1.0, 7.5], [2.1, 10.62, 7.75], [0.21, 0.12, 9.93], [7.35, 3.48, 8.91], [2.99, 1.1, 10.03], [5.48, 4.61, 6.7], [1.96, 3.77, 10.99], [6.9, 7.07, 7.69], [0.99, 0.5, 4.97], [9.43, 10.28, 6.17], [10.38, 2.28, 0.49]]}}, "density": {"method": "The volume that VASP's r²SCAN+rVV10 gave after the learned potential's quench.", "known_error": "It was 4% from the measured density (root mean square) in 45 oxide glasses and dense films.", "g_per_cm3": 2.42}, "thermal_conductivity": {"method": "Calculated by the harmonic theory of Allen and Feldman, in r²SCAN+rVV10 without spin, by our plane-wave PAW DFT code. That relaxed the cell's atoms again at its volume, to 0.003 eV/Å, and found its force constants by perturbation theory, at 500 eV and Γ. They were interpolated to 4×4×4 wavevectors, with the long-ranged forces of the Born charges. A mode's diffusivity sums its couplings to the others by the heat flux, and we gave that sum's delta function a Gaussian's standard deviation of 1.3 meV, which is four spacings of the lower half of the modes. The modes have Bose–Einstein statistics, and the structure is frozen at every temperature. Anharmonicity, the long free paths of sound waves, any electrons' heat and a film's interfaces are left out.", "known_error": "It usually reads low, and it failed its check on films. For about 55 bulk oxide glasses at room temperature, it gave a median 0.8 of the measured value, and 0.65 to 1.1 for eight in ten. About a quarter of those were measured as diffusivities, which we multiplied by our own heat capacities. For 19 oxide and nitride films the median was 0.8 too, but that range was 0.5 to 1.6, and it predicted the changes between one laboratory's films no better than assuming none. In–Zn and In–Ga–Zn oxides read 0.45 to 0.75, and no oxide of Hf or Zr could be checked. Other temperatures are nearly unchecked, and the cold values can be much lower still, as Si₃N₄'s was at 100 K.", "at_300_k_w_per_m_k": 0.782, "along_x_y_and_z_at_300_k_w_per_m_k": [0.79, 0.89, 0.667], "by_temperature_w_per_m_k": {"100 K": 0.437, "150 K": 0.579, "200 K": 0.671, "250 K": 0.735, "300 K": 0.782, "400 K": 0.847, "500 K": 0.888, "600 K": 0.915}}, "dielectric_response": {"method": "Perturbation theory in r²SCAN+rVV10 by our DFT code, on a shifted 2×2×2 mesh, with the ions' part from the harmonic modes at Γ. One soft mode can dominate that part in a cell.", "known_error": "These weren't themselves checked against measurements. In 356 oxide cells both constants were a median 2% above those of a method in VASP, whose static constant erred by about 25% against measured oxides. That one was 1.6 to 1.8 times too high for five of nine films with much La or Zr, and only 0.4 to 0.6 of the four highest measured constants, those of Nb₂O₅, SrTa₂O₆, LaLuO₃ and a bismuth borate.", "electronic_dielectric_constant": 2.25, "static_dielectric_constant": 5.6, "mean_born_charges_e": {"Na": 1.06, "O": -1.6, "Si": 3.03}}, "run_times": ["r²SCAN+rVV10 relaxation, perturbation theory with a field and Allen–Feldman sums in our DFT code (96 atoms): 284 s on 16 vCPUs (AMD EPYC)."]}